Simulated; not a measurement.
{"formula": "Fr2SbI5", "space_group": "I4mm", "property": "Mössbauer parameters", "of": {"nucleus": "121Sb"}, "method": {"name": "r²SCAN+rVV10", "program": "dft", "known_error": "In our tests its isomer shifts missed 16 measured ones by 0.5 mm/s on average, and its quadrupole couplings missed 83 measured ones of various elements, three of them Sb's, by 10% in the median."}, "notes": ["The parameters are for atoms at rest. Velocities are for the γ ray of 37.13 keV. The coupling is eQVzz, for the ground level's tabulated quadrupole moment Q of −543 mb (Stone, IAEA, INDC(NDS)-0833, 2021).", "The isomer shift is against InSb, from the density at the nucleus by a straight line that is fitted to the measured shifts of 16 sites. In our tests that line put InSb itself at +0.47 mm/s, and not at zero. How well it ranks similar crystals hasn't been tested.", "Spin–orbit coupling is left out, which can move the gradients at and beside Sb and I. In our tests it moved some heavy elements' by next to nothing, and Bi's in Bi₂Se₃ by over half.", "The remaining notes are on the crystal's structure and ground state.", "Nearly all the compounds of Fr from which the hull is built are copies of like elements' compounds, so a missing competing phase is likelier than usual.", "The gap of a halide in r²SCAN+rVV10 is typically 25 to 35% too narrow, by our tests.", "With spin–orbit coupling a gap in r²SCAN+rVV10 is usually too narrow, so it needn't be nearer the real one than the gap without."], "values": {"sites": {"Sb": {"isomer_shift_mm_per_s": -6.8, "quadrupole_coupling_mm_per_s": 4.11, "Vzz_1e21_V_per_m2": -9.37, "asymmetry": 0, "Vzz_axis": "along c (towards a neighbouring I)"}}}, "structure": {"cell": {"a": 8.676, "c": 10.616}, "sites": [["Fr", "4b", 0, 0.5, 0], ["Sb", "2a", 0, 0, 0.2534], ["I", "2a", 0, 0, 0.5119], ["I", "8c", 0.2467, 0.2467, 0.2506]], "relaxed_in": "r²SCAN+rVV10", "starting_structure": "a guess, made by putting other elements into another crystal's structure, with its cell estimated from like compounds, by learned potentials and a fit to DFT's volumes"}, "ground_state": {"method": "r²SCAN+rVV10", "program": "dft", "energy_above_hull_meV_per_atom": 47, "magnetic_order": "none"}, "notes_on_the_results": {"notes": ["By Löwdin's projections, Sb's valence shell holds 1.93 s and 2.49 p electrons, of which the p orbital along the axis of Vzz holds 0.84 electrons, and the two across it 0.83 each on average. These counts move charge from anions to cations, so they compare only between sites with like neighbours, and to about 0.03 electron. In our tests an imbalance of under 0.2 electron followed the gradient poorly. In a few test crystals an s electron was worth about −19 mm/s of shift, and a p electron +1."]}, "run_times": {"this_property": ["r²SCAN+rVV10 single point with electric field gradients (8 atoms, 5×5×5 k-mesh): 22 s on 4 vCPUs (AMD EPYC).", "r²SCAN+rVV10 single point (8 atoms, 5×5×5 k-mesh): 28 s on 4 vCPUs (AMD EPYC).", "Together these used 3.3 vCPU-minutes."]}}